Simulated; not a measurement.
{"formula": "ScRh4Zn8", "space_group": "I4/mmm", "property": "orbital make-up of the electronic states", "method": {"name": "r²SCAN, with Löwdin's projections of the states", "program": "our DFT code", "known_error": "In our tests on 61 crystals, our DFT code and VASP agreed within 0.05 eV on a centre and 1 point on a share nine times in ten, but another choice of orbitals often changes a share by 10 to 60% of itself, and typically moves a centre by 0.1 eV, or by 0.3 for an early metal's d and 0.7 for a metal's p."}, "notes": ["Our DFT code projects the states on free atoms' orbitals, made orthogonal by Löwdin's method, and our own script averages over energy, so counts and shares are approximate.", "A shell's centre is the mean energy of the middle 80% of its filled states, over all its element's atoms, and its marks are the means around their 10% and 90% points. Its count includes its share of the bonds, so a formally empty shell has one too.", "In our tests against measurement (in arXiv:1505.05245 and arXiv:2007.11150), r²SCAN put the d states of Zn and Cd 1.6 to 3.2 eV too high.", "Energies are from the Fermi level, and states are counted down to −12 eV, or −17 for Sc 3d and Zn 3d. A shell may have gaps between its marks, so its centre is a mean and needn't be a level. Weight in a distant band can pull a mark far out, and the centre too.", "Densities of states are of both spins, and are converged to about 5%, except beside narrow peaks and in dips. Those at the Fermi level are averaged over about 0.1 eV, so beside a steep edge they take in its tail.", "The d shell of Sc is wide enough to take in part of the neighbours' states, so its weight in the filled states and at the Fermi level can be too high."], "caution": "Some of these results are doubtful; see the notes after them.", "values": {"filled_shells": {"Sc 3d": {"electrons_per_atom": 1.9, "centre_eV": -2.2, "lower_mark_eV": -5.7, "upper_mark_eV": -0.2}, "Rh 4d": {"electrons_per_atom": 8.8, "centre_eV": -2.51, "lower_mark_eV": -5.0, "upper_mark_eV": -1.0}, "Zn 3d": {"electrons_per_atom": 10.0, "centre_eV": -7.38, "lower_mark_eV": -7.8, "upper_mark_eV": -6.8}}, "states_at_the_fermi_level_per_eV_per_atom": 0.34, "mean_states_per_eV_per_atom_in_ranges_from_the_fermi_level": {"−1.5 to 0 eV": 0.53, "−0.3 to 0 eV": 0.36, "0 to 0.3 eV": 0.39, "0 to 1.5 eV": 0.52}, "shares_at_the_fermi_level_percent": {"Rh 4d": 33, "Sc 3d": 23, "Zn 3d": 2, "the rest": 42}, "states_at_the_fermi_level_per_eV_per_atom_of_its_element": {"Sc 3d": 1.01, "Rh 4d": 0.37, "Zn 3d": 0.011}}, "structure": {"cell": {"a": 8.367, "c": 5.591}, "sites": [["Sc", "2a", 0, 0, 0], ["Rh", "8f", 0.25, 0.25, 0.25], ["Zn", "8i", 0.3304, 0, 0], ["Zn", "8j", 0.2761, 0.5, 0]], "relaxed_in": "r²SCAN", "starting_structure": "a guess, made by putting other elements into a known structure and scaling its cell"}, "ground_state": {"method": "r²SCAN", "program": "our DFT code", "energy_above_hull_meV_per_atom": 89, "magnetic_order": "none"}, "notes_on_the_results": {"notes": ["Within 1.5 eV of the Fermi level the density of states, per eV and atom and averaged over about 0.1 eV, is highest (0.85) at −1.10 eV. Within 1.5 eV of the Fermi level it is lowest (0.33) at +0.05 eV.", "The rest of the states lies in shells that aren't named, such as most elements' outer s, or in no orbital, as between the atoms. At the Fermi level it is so large that the named shells are a poor description. Most metals' empty p shells aren't projected on, so their neighbours' counts and shares take in part of that weight."]}, "run_times": {"this_property": ["Our DFT code, r²SCAN single point with density of states (13 atoms, 8×8×8 k-mesh, 14×14×14 k-mesh for the density of states): 26 s on 16 vCPUs (AMD EPYC)."]}}